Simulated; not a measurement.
{"material": "ZrW₂ on 4H-SiC(0001)", "family": "contacts to silicon carbide", "design": {"semiconductor": "4H-SiC", "face": "(0001)", "contact": "ZrW2"}, "name": "ZrW₂ on 4H-SiC(0001)", "semiconductor": "4H-SiC", "semiconductor_face": "(0001)", "contact": "ZrW2", "contact_structure": "relaxed from COD 1540828", "contact_space_group": "Fd-3m", "spin": "none, so any magnetic order is left out", "terminating_element": null, "segregated_element": null, "method": "Periodic cells of alternating semiconductor and contact, each with two interfaces and its own orientation of the contact, which takes the strain. The learned potential PET-MAD chose each cell's endings and arrangement. Our DFT code then relaxed all but the semiconductor's middle in r²SCAN (PAW, 480 eV). A barrier joins r²SCAN's Fermi level to the bulk's HSE06 band edges through the electrostatic potential in that middle, with spin–orbit coupling in the valence edge. It is the named face's, and the interface energy is the mean of that face's and the opposite one's. The interface energy is against the bulk semiconductor and the strained contact, whose strain energy is the learned potential's, at the chemical potentials given, which are in the middle of any range that is left free, and against the pure element for any added atoms. That with no reservoir has each cell at the potentials that favour it least, of those that the two crystals allow. A relaxation has settled once its forces are under 0.12 eV/Å and the next step promises under 0.03 eV, or once they are under 0.35 eV/Å and two steps have gained under 0.03 eV.", "check_against_measurements": {"summary": "This method failed its comparison with measurements on such contacts. Against 8 published barriers of cleanly laid or reacted contacts on bare 6H-SiC, it was 0.39 eV off (root mean square), and 0.18 eV too high on average. Seven more, on oxygen-covered 3C-SiC, were 0.71 eV too low. Over all 15, the difference between two contacts was 0.51 eV off, which is worse than the 0.41 eV of predicting none, and had the right sign in only 12 of 23 pairs that differ by 0.2 eV or more. Most compounds, and interface energies, are unchecked. The calculated gaps are 0.11 to 0.14 eV under the measured ones in Hara's thesis (Kyoto University). So these values are this method's, and aren't known to be a real contact's.", "properties": {}}, "notes": ["with one cell, the barrier is that of the arrangement found, and another search could give a different one", "on this polar face the barrier is rough, as the potential's slope in the semiconductor's middle is followed in a straight line to the face", "every interface is clean and at 0 K; the search lets the outer 3 to 4 Å of each crystal mix, which for a reactive metal can take up most or all of the contact, as that may be only 11 Å thick", "the search is short and can miss the lowest arrangement, and the barriers have no image lowering or band bending", "the k-mesh is shifted to leave out the zone's centre, so states at a band's very edge aren't sampled; a negative barrier means that the Fermi level lies in the band, and its size is rough", "VASP supplied the band edges' small steps from the k-mesh to the true extrema, and the spin–orbit shift", "the search could add or remove outer atoms, so the element that meets the contact needn't be the one that usually ends this face"], "electron_barrier_eV": 1.13, "hole_barrier_eV": 2.0, "hse06_band_gap_eV": 3.14, "interface_energy_J_per_m2": 0.6, "interface_energy_with_no_reservoir_J_per_m2": 0.9, "values_are": "means over the cells", "cells_without_a_result": 0, "barrier_standard_error_eV": 0.27, "barrier_standard_error_is": "from the 0.27 eV by which such a contact's cells usually scatter", "chemical_potentials_against_the_elements_eV": {"Si": -0.36, "C": -0.36, "Zr": -0.21, "W": -0.1}, "cells": [{"contact_face": "(111)", "contact_strains_percent": [-1.3, -1.3], "area_angstrom2": 24.6, "formula": "C24Si26W12Zr7", "electron_barrier_eV": 1.13, "hole_barrier_eV": 2.0, "interface_energy_J_per_m2": 0.6, "rough_electron_barrier_at_the_opposite_face_eV": 1.58, "k_mesh": [6, 6, 1], "largest_force_eV_per_angstrom": 0.079, "relaxation_settled": true, "thickest_mixed_layer_angstrom": 0.0, "contact_atoms": 19, "contact_atoms_over_3.6_angstrom_from_the_semiconductors": 12, "structure_from_the_learned_potential": {"lattice_angstrom": [[0.0, 5.327, 0.0], [-4.614, -2.664, 0.0], [-0.0, -1.77, 35.454]], "species": ["W", "W", "W", "Zr", "Si", "Si", "C", "C", "C", "Si", "Si", "Si", "C", "C", "C", "Si", "Si", "Si", "C", "C", "C", "Si", "Si", "Si", "C", "C", "C", "Si", "Si", "Si", "C", "C", "C", "Si", "Si", "Si", "C", "C", "C", "Si", "Si", "Si", "C", "C", "C", "Si", "Si", "Si", "C", "C", "C", "Si", "Si", "Si", "Zr", "W", "Zr", "W", "W", "W", "Zr", "W", "Zr", "W", "W", "W", "Zr", "W", "Zr"], "cartesian_positions_angstrom": [[-0.776, 3.116, -11.761], [-0.775, 0.431, -11.761], [-3.065, -0.888, -11.76], [-3.077, 1.774, -10.193], [-4.618, -0.89, -9.739], [-1.539, 4.439, -9.738], [-3.076, 1.774, -7.889], [-4.614, -0.89, -7.847], [-1.538, 4.438, -7.848], [-1.566, 0.902, -7.249], [-3.076, 3.518, -7.248], [-4.586, 0.902, -7.25], [-1.537, 0.886, -5.352], [-3.076, -1.775, -5.351], [-4.614, 0.887, -5.352], [-4.614, -0.888, -4.725], [-1.538, 4.438, -4.725], [-3.075, 1.775, -4.726], [-4.614, -0.888, -2.836], [-1.538, 4.44, -2.836], [-3.076, 1.776, -2.836], [-3.076, 0.0, -2.205], [0.0, 0.0, -2.205], [-1.538, 2.664, -2.205], [-3.076, 0.0, -0.312], [0.0, 0.0, -0.312], [-1.538, 2.664, -0.312], [-4.614, -0.888, 0.312], [-1.538, 4.44, 0.312], [-3.076, 1.776, 0.312], [-4.614, -0.888, 2.199], [-1.538, 4.44, 2.199], [-3.076, 1.776, 2.199], [-1.538, 0.888, 2.83], [-3.076, -1.776, 2.83], [-4.614, 0.888, 2.83], [-1.535, 0.888, 4.733], [-3.077, -1.776, 4.733], [-4.614, 0.891, 4.733], [-4.611, -0.882, 5.347], [-1.543, 4.44, 5.347], [-3.072, 1.773, 5.347], [-4.611, -0.878, 7.248], [-1.545, 4.441, 7.248], [-3.068, 1.773, 7.249], [-4.613, 2.666, 7.835], [-1.537, 2.667, 7.865], [-3.076, 0.003, 7.899], [-4.616, 2.666, 9.711], [-1.54, 2.665, 9.779], [-3.077, 0.001, 9.826], [-0.041, 1.727, 10.387], [-3.101, 1.839, 10.387], [-1.473, 4.43, 10.388], [-3.074, 0.002, 12.334], [-1.536, 2.666, 12.349], [-4.612, 2.665, 13.048], [-0.009, 2.668, 14.782], [-2.298, 3.983, 14.78], [-2.295, 1.344, 14.782], [-4.612, 2.664, 16.429], [-3.074, 0.002, 17.019], [-1.537, 2.664, 17.545], [-1.536, 0.004, 19.229], [-3.843, -1.328, 19.231], [-3.842, 1.333, 19.231], [-1.538, 2.667, 20.902], [-4.614, 2.668, 21.435], [-3.076, 0.002, 22.001]]}, "structure_relaxed_in_r2scan": {"lattice_angstrom": [[0.0, 5.327, 0.0], [-4.614, -2.664, 0.0], [0.006, -1.772, 35.438]], "species": ["W", "W", "W", "Zr", "Si", "Si", "C", "C", "C", "Si", "Si", "Si", "C", "C", "C", "Si", "Si", "Si", "C", "C", "C", "Si", "Si", "Si", "C", "C", "C", "Si", "Si", "Si", "C", "C", "C", "Si", "Si", "Si", "C", "C", "C", "Si", "Si", "Si", "C", "C", "C", "Si", "Si", "Si", "C", "C", "C", "Si", "Si", "Si", "Zr", "W", "Zr", "W", "W", "W", "Zr", "W", "Zr", "W", "W", "W", "Zr", "W", "Zr"], "cartesian_positions_angstrom": [[-0.774, 3.111, -11.733], [-0.771, 0.437, -11.738], [-3.07, -0.884, -11.733], [-3.071, 1.784, -10.2], [-4.616, -0.891, -9.721], [-1.536, 4.442, -9.721], [-3.076, 1.777, -7.883], [-4.615, -0.888, -7.855], [-1.539, 4.441, -7.856], [-1.563, 0.903, -7.246], [-3.076, 3.524, -7.247], [-4.59, 0.903, -7.248], [-1.537, 0.887, -5.347], [-3.076, -1.774, -5.348], [-4.615, 0.887, -5.348], [-4.614, -0.888, -4.726], [-1.538, 4.44, -4.725], [-3.076, 1.776, -4.726], [-4.614, -0.888, -2.836], [-1.538, 4.44, -2.836], [-3.076, 1.776, -2.836], [-3.076, 0.0, -2.205], [0.0, 0.0, -2.205], [-1.538, 2.664, -2.205], [-3.076, 0.0, -0.312], [0.0, 0.0, -0.312], [-1.538, 2.664, -0.312], [-4.614, -0.888, 0.312], [-1.538, 4.44, 0.312], [-3.076, 1.776, 0.312], [-4.614, -0.888, 2.199], [-1.538, 4.44, 2.199], [-3.076, 1.776, 2.199], [-1.538, 0.888, 2.83], [-3.076, -1.776, 2.83], [-4.614, 0.888, 2.83], [-1.536, 0.888, 4.726], [-3.077, -1.778, 4.726], [-4.616, 0.89, 4.726], [-4.61, -0.884, 5.346], [-1.544, 4.44, 5.346], [-3.074, 1.77, 5.346], [-4.609, -0.881, 7.239], [-1.547, 4.44, 7.239], [-3.073, 1.767, 7.239], [-4.614, 2.663, 7.837], [-1.538, 2.663, 7.849], [-3.076, -0.0, 7.907], [-4.614, 2.663, 9.699], [-1.539, 2.663, 9.738], [-3.077, -0.001, 9.836], [-0.06, 1.722, 10.409], [-3.094, 1.853, 10.41], [-1.463, 4.415, 10.409], [-3.078, -0.001, 12.352], [-1.538, 2.665, 12.443], [-4.613, 2.664, 13.166], [-0.008, 2.661, 14.814], [-2.3, 3.988, 14.812], [-2.303, 1.34, 14.812], [-4.613, 2.662, 16.462], [-3.075, -0.001, 17.043], [-1.536, 2.663, 17.584], [-1.536, 0.001, 19.254], [-3.841, -1.33, 19.254], [-3.841, 1.332, 19.254], [-1.536, 2.662, 20.945], [-4.61, 2.666, 21.472], [-3.071, 0.004, 22.046]]}}], "notes_on_the_results": {"notes": ["the search could add or remove atoms at the chemical potentials given, as if from a reservoir, and the interface energy includes what that gained; had the two crystals been their only source, with pure elements left over, the same cells would give 0.90 J/m², or less if those elements reacted in turn"]}, "run_times": ["structure search with the learned potential PET-MAD (69 atoms): 444 s on 16 vCPUs (AMD EPYC).", "r²SCAN relaxation in our DFT code (69 atoms): 96 s on 16 vCPUs (AMD EPYC).", "r²SCAN single point in our DFT code (69 atoms): 83 s on 16 vCPUs (AMD EPYC)."]}